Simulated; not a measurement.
{"material": "amorphous Fe₅₆Co₂₀B₁₆P₈", "nominal_atomic_percent": {"B": 16.0, "Co": 20.0, "Fe": 56.0, "P": 8.0}, "how_its_cells_were_made": "The learned potential PET-OMat-S 1.0 cooled 4 melts of about 100 atoms (starting temperature 2500 to 2700 K) at 70 to 75 K/ps, with its pressure corrected to DFT's, to 45% of their starting temperature, and then to 300 K in a few ps. VASP, in r²SCAN at one k-point, with collinear spin from a ferromagnetic start, then relaxed each glass's atoms and volume at 0 K. So fast a quench leaves more disorder than a real glass has, and the composition may really crystallise or unmix.", "cell": "Number 1 of 4. One cell's values scatter about the glass's.", "atoms_in_the_cell": {"B": 16, "Co": 20, "Fe": 56, "P": 8}, "structure": {"method": "A learned potential's quench, relaxed in r²SCAN by VASP.", "cubic_cell_side_angstrom": 10.208, "positions_angstrom": {"B": [[10.17, 1.14, 2.81], [4.91, 5.78, 0.15], [6.88, 4.36, 6.87], [8.0, 4.82, 5.6], [2.99, 2.09, 3.2], [5.4, 3.56, 2.59], [3.66, 5.44, 5.53], [5.37, 1.51, 5.73], [2.34, 9.61, 1.46], [8.0, 4.14, 1.04], [0.97, 5.51, 7.05], [1.44, 0.16, 0.07], [6.99, 7.34, 3.3], [0.41, 4.82, 2.85], [7.48, 5.81, 0.6], [6.14, 8.06, 7.39]], "Co": [[1.2, 1.51, 6.31], [6.01, 6.81, 1.61], [7.24, 2.91, 2.42], [3.58, 6.69, 9.37], [7.21, 0.71, 5.0], [2.15, 7.95, 2.55], [8.29, 6.69, 4.92], [7.79, 2.36, 10.15], [3.26, 1.7, 5.14], [2.98, 5.24, 7.56], [9.18, 5.02, 7.36], [2.09, 6.78, 5.97], [9.47, 5.43, 1.12], [3.94, 2.61, 1.47], [6.01, 9.23, 0.61], [0.26, 3.59, 10.07], [6.15, 7.05, 9.39], [4.58, 9.82, 4.91], [8.4, 8.77, 3.72], [6.09, 9.21, 2.94]], "Fe": [[4.04, 1.08, 7.44], [8.02, 0.49, 2.38], [2.11, 10.03, 8.37], [0.99, 2.81, 3.97], [3.2, 4.41, 9.95], [0.27, 1.34, 8.56], [9.65, 3.06, 1.94], [1.74, 1.35, 1.75], [1.0, 5.99, 9.12], [9.85, 1.08, 0.65], [6.68, 3.25, 4.93], [1.73, 5.97, 1.25], [4.49, 7.1, 6.73], [1.93, 3.74, 1.9], [9.19, 2.84, 5.95], [8.4, 0.76, 7.39], [8.04, 7.98, 1.32], [5.76, 5.52, 5.48], [2.13, 5.77, 3.74], [5.24, 1.73, 3.63], [9.91, 9.18, 9.32], [6.29, 8.11, 5.17], [8.76, 4.41, 3.7], [6.59, 2.34, 7.34], [5.95, 4.19, 0.73], [3.89, 3.96, 3.94], [8.72, 6.75, 9.28], [5.89, 1.34, 1.22], [0.17, 9.34, 2.1], [3.76, 0.36, 0.04], [0.45, 8.18, 4.78], [6.01, 9.99, 6.83], [4.04, 5.3, 1.97], [4.65, 3.47, 6.33], [6.12, 0.66, 9.04], [4.55, 8.87, 8.64], [9.75, 0.37, 4.8], [0.11, 5.35, 5.16], [5.28, 4.96, 8.24], [4.93, 2.67, 9.34], [1.81, 0.16, 3.82], [6.56, 5.22, 3.23], [2.2, 2.16, 9.77], [4.67, 6.96, 3.73], [0.92, 3.63, 7.83], [1.95, 8.33, 10.11], [7.53, 8.81, 8.63], [9.85, 6.82, 2.99], [2.07, 3.97, 5.75], [8.32, 8.82, 6.24], [7.49, 4.56, 9.07], [3.97, 0.09, 2.53], [9.97, 7.34, 7.22], [7.29, 6.46, 7.18], [2.38, 9.53, 6.16], [4.04, 8.04, 1.11]], "P": [[3.06, 3.09, 7.91], [0.17, 9.71, 6.96], [8.91, 2.93, 8.27], [2.51, 7.82, 7.85], [7.98, 0.07, 0.07], [2.97, 8.23, 4.48], [8.65, 2.14, 3.89], [0.04, 7.45, 0.68]]}}, "density": {"method": "The volume that VASP's r²SCAN gave after the learned potential's quench.", "known_error": "Against 31 measured amorphous metals it was 3% high on average, and its root-mean-square error in a change was 9%.", "g_per_cm3": 7.38}}